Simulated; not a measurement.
{"material": "HfOs on AlGaN₂(000-1)", "family": "contacts to nitride semiconductors", "design": {"semiconductor": "AlGaN2", "face": "(000-1)", "contact": "HfOs"}, "name": "HfOs on AlGaN₂(000-1)", "semiconductor": "AlGaN2", "semiconductor_face": "(000-1)", "contact": "HfOs", "contact_structure": "relaxed from COD 1523505", "contact_space_group": "Pm-3m", "spin": "none, so any magnetic order is left out", "terminating_element": null, "segregated_element": null, "method": "Periodic cells of alternating semiconductor and contact, each with two interfaces and its own orientation of the contact, which takes the strain. The learned potential PET-MAD chose each cell's endings and arrangement. Our DFT code then relaxed all but the semiconductor's middle in r²SCAN (PAW, 480 eV). A barrier joins r²SCAN's Fermi level to the bulk's HSE06 band edges through the electrostatic potential in that middle, with spin–orbit coupling in the valence edge. It is the named face's, and the interface energy is the mean of that face's and the opposite one's. The interface energy is against the bulk semiconductor and the strained contact, whose strain energy is the learned potential's, at the chemical potentials given, which are in the middle of any range that is left free, and against the pure element for any added atoms. That with no reservoir has each cell at the potentials that favour it least, of those that the two crystals allow with the difference between the two mixed elements held as given. A relaxation has settled once its forces are under 0.12 eV/Å and the next step promises under 0.03 eV, or once they are under 0.35 eV/Å and two steps have gained under 0.03 eV.", "check_against_measurements": {"summary": "This method failed its comparison with measurements on such contacts. Against published electron barriers of 13 contacts on GaN and AlN, it was 1.16 eV off (root mean square), though studies of n-type and p-type layers differ by more than that among themselves. Within one study, the difference between two contacts was 1.00 eV off, which is worse than the 0.42 eV of predicting none. AlGaN₂, BN, most compounds and interface energies are unchecked. That comparison came before the search was made to favour stoichiometric faces, and a rerun of most of its cases was still worse than predicting none. The calculated gaps of GaN and AlN are 3.15 and 5.61 eV, against a measured 3.43 (Liu et al., MRS Proceedings) and 6.02 (Physical Review B 82, 075208, 2010). So these values are this method's, and aren't known to be a real contact's.", "properties": {}}, "notes": ["across this face the ordered alloy is a stack of pure planes, and each face is tried with only three of its four endings, so which parent compound's layer the contact meets, and a surplus of up to a plane, needn't be a preference", "on this polar face the barrier is rough, as the potential's slope in the semiconductor's middle is followed in a straight line to the face", "every interface is clean and at 0 K; the search lets the outer 3 to 4 Å of each crystal mix, which for a reactive metal can take up most or all of the contact, as that may be only 11 Å thick", "the search is short and can miss the lowest arrangement, and the barriers have no image lowering or band bending", "the k-mesh is shifted to leave out the zone's centre, so states at a band's very edge aren't sampled; a negative barrier means that the Fermi level lies in the band, and its size is rough", "VASP supplied the band edges' small steps from the k-mesh to the true extrema, and the spin–orbit shift", "the two mixed elements' chemical potentials differ as the energies of formation of AlN and GaN do, or as nearly as the contact allows", "in choosing the cells, any more or less N than a stoichiometric face has was priced at whichever end of the semiconductor's range of chemical potentials favours it least", "AlGaN₂ is an ordered crystal, which stands for the alloy with equal parts", "the search could add or remove outer atoms, so the element that meets the contact needn't be the one that usually ends this face"], "caution": "Some of these results are doubtful; see the notes after them.", "electron_barrier_eV": 1.63, "hole_barrier_eV": 2.55, "hse06_band_gap_eV": 4.18, "interface_energy_J_per_m2": 1.52, "interface_energy_with_no_reservoir_J_per_m2": 2.46, "values_are": "means over the cells", "cells_without_a_result": 0, "barrier_standard_error_eV": 0.27, "barrier_standard_error_is": "from these cells' scatter", "chemical_potentials_against_the_elements_eV": {"Al": -2.6, "Ga": -0.65, "N": -0.65, "Hf": -0.77, "Os": -0.77}, "cells": [{"contact_face": "(110)", "contact_strains_percent": [6.0, -5.0], "area_angstrom2": 60.0, "formula": "Al27Ga29Hf25N61Os21", "electron_barrier_eV": 1.1, "hole_barrier_eV": 3.09, "interface_energy_J_per_m2": 1.22, "rough_electron_barrier_at_the_opposite_face_eV": 2.59, "k_mesh": [6, 2, 1], "largest_force_eV_per_angstrom": 0.108, "relaxation_settled": true, "thickest_mixed_layer_angstrom": 2.3, "contact_atoms": 46, "contact_atoms_over_3.6_angstrom_from_the_semiconductors": 25, "structure_from_the_learned_potential": {"lattice_angstrom": [[4.718, 2.724, 0.0], [-7.864, 8.172, 0.0], [-0.442, 3.24, 35.04]], "species": ["Hf", "Os", "Os", "Os", "Hf", "Hf", "Hf", "Os", "Os", "Os", "Os", "Hf", "Hf", "Hf", "Hf", "N", "N", "N", "N", "N", "Hf", "Ga", "Ga", "Ga", "Ga", "N", "N", "N", "N", "N", "N", "N", "Ga", "Ga", "Ga", "Al", "Al", "Al", "Al", "Al", "Al", "Al", "N", "N", "N", "N", "N", "N", "N", "Ga", "Ga", "Ga", "Ga", "Ga", "Ga", "Ga", "N", "N", "N", "N", "N", "N", "N", "Al", "Al", "Al", "Al", "Al", "Al", "Al", "N", "N", "N", "N", "N", "N", "N", "Ga", "Ga", "Ga", "Ga", "Ga", "Ga", "Ga", "N", "N", "N", "N", "N", "N", "N", "Al", "Al", "Al", "Al", "Al", "Al", "Al", "N", "N", "N", "N", "N", "N", "N", "Ga", "Ga", "Ga", "Ga", "Ga", "Ga", "Ga", "N", "N", "N", "N", "N", "N", "N", "Al", "Al", "Al", "Al", "Al", "Al", "N", "N", "N", "N", "N", "N", "N", "Hf", "Hf", "Hf", "Hf", "Os", "Os", "Ga", "Os", "Os", "Os", "Hf", "Hf", "Os", "Hf", "Hf", "Hf", "Os", "Hf", "Os", "Hf", "Os", "Hf", "Os", "Hf", "Os", "Hf", "Os", "Hf", "Os", "Hf", "Os"], "cartesian_positions_angstrom": [[0.33, 1.042, -13.429], [2.712, 2.354, -13.41], [-2.091, 9.079, -13.382], [-0.469, 3.69, -13.386], [-1.296, 6.358, -13.296], [1.884, 5.079, -13.335], [-4.522, 7.783, -13.186], [-3.693, 5.051, -13.24], [-1.196, 1.685, -11.21], [-3.25, 7.315, -10.867], [0.353, 5.517, -11.076], [-3.273, 10.062, -11.146], [1.248, 2.908, -11.076], [-2.078, 4.386, -10.905], [-5.169, 5.468, -10.748], [-1.54, 6.323, -10.078], [2.96, 2.534, -9.791], [-0.311, 3.671, -9.902], [-6.582, 6.902, -9.673], [-3.715, 4.164, -9.693], [-5.263, 8.451, -9.716], [3.091, 3.521, -8.07], [-1.517, 6.337, -8.065], [-0.1, 3.637, -7.992], [-3.204, 3.634, -7.916], [-4.686, 8.246, -7.484], [-1.628, 2.631, -7.366], [1.496, 2.83, -7.216], [-0.028, 5.416, -7.272], [4.641, 2.688, -7.22], [-1.446, 8.142, -7.29], [-3.042, 5.466, -7.238], [-4.545, 6.28, -8.024], [-2.87, 9.154, -8.032], [1.473, 0.99, -7.225], [-4.641, 8.134, -5.409], [-3.103, 5.445, -5.368], [-1.521, 8.147, -5.395], [-1.593, 2.716, -5.428], [-0.019, 5.453, -5.389], [-0.078, -0.049, -5.325], [1.541, 2.832, -5.323], [-6.28, 9.076, -4.973], [-4.694, 6.363, -4.837], [-3.123, 9.051, -4.83], [-3.149, 3.62, -4.834], [-1.56, 6.366, -4.794], [3.136, 3.641, -4.79], [-0.045, 3.636, -4.806], [-6.291, 9.08, -2.846], [-4.718, 6.356, -2.846], [-3.145, 9.08, -2.846], [-3.145, 3.632, -2.846], [-1.573, 6.356, -2.846], [3.145, 3.632, -2.846], [0.0, 3.632, -2.846], [-4.718, 8.172, -2.178], [-3.145, 5.448, -2.178], [-1.573, 8.172, -2.178], [-1.573, 2.724, -2.178], [0.0, 5.448, -2.178], [0.0, 0.0, -2.178], [1.573, 2.724, -2.178], [-4.718, 8.172, -0.286], [-3.145, 5.448, -0.286], [-1.573, 8.172, -0.286], [-1.573, 2.724, -0.286], [0.0, 5.448, -0.286], [0.0, 0.0, -0.286], [1.573, 2.724, -0.286], [-6.291, 9.08, 0.286], [-4.718, 6.356, 0.286], [-3.145, 9.08, 0.286], [-3.145, 3.632, 0.286], [-1.573, 6.356, 0.286], [3.145, 3.632, 0.286], [0.0, 3.632, 0.286], [-6.291, 9.08, 2.252], [-4.718, 6.356, 2.252], [-3.145, 9.08, 2.252], [-3.145, 3.632, 2.252], [-1.573, 6.356, 2.252], [3.145, 3.632, 2.252], [0.0, 3.632, 2.252], [-4.718, 8.172, 2.919], [-3.145, 5.448, 2.919], [-1.573, 8.172, 2.919], [-1.573, 2.724, 2.919], [0.0, 5.448, 2.919], [0.0, 0.0, 2.919], [1.573, 2.724, 2.919], [-4.714, 8.172, 4.797], [-3.148, 5.452, 4.802], [-1.57, 8.174, 4.809], [-1.572, 2.723, 4.801], [0.0, 5.448, 4.803], [0.001, 0.001, 4.802], [1.574, 2.723, 4.8], [-6.282, 9.072, 5.386], [-4.715, 6.362, 5.423], [-3.146, 9.075, 5.391], [-3.147, 3.642, 5.395], [-1.579, 6.355, 5.401], [3.144, 3.629, 5.383], [-0.002, 3.634, 5.384], [-6.274, 9.072, 7.329], [-3.152, 9.08, 7.332], [3.136, 3.618, 7.331], [-1.569, 6.363, 7.34], [-0.011, 3.62, 7.329], [-3.144, 3.633, 7.333], [-4.718, 6.392, 7.373], [-3.148, 5.458, 8.108], [-7.847, 8.165, 7.984], [1.555, 2.706, 7.994], [-1.592, 2.714, 7.996], [-0.003, 5.458, 7.999], [-1.57, 8.176, 8.017], [-4.703, 8.196, 8.107], [-7.851, 8.164, 9.843], [1.514, 2.703, 9.87], [0.035, 5.421, 9.853], [-1.575, 8.219, 9.864], [-1.564, 2.626, 9.873], [-4.687, 8.292, 10.022], [3.133, 3.525, 10.356], [-0.062, 3.637, 10.372], [1.529, 0.908, 10.564], [-3.065, 9.133, 10.592], [-3.114, 3.448, 10.583], [-1.392, 6.46, 10.586], [-4.904, 6.516, 10.677], [-3.172, 5.47, 10.218], [-6.411, 6.969, 12.302], [3.085, 3.241, 12.458], [-0.116, 3.87, 12.495], [0.97, 1.421, 12.598], [-2.778, 2.932, 12.601], [-1.056, 6.684, 12.64], [-5.019, 6.251, 14.76], [-1.728, 4.875, 14.755], [-3.24, 10.359, 14.75], [-5.567, 8.976, 14.731], [-2.632, 7.578, 14.724], [1.439, 3.53, 14.837], [0.625, 6.27, 14.785], [-0.92, 2.17, 14.88], [-3.315, 5.566, 17.06], [-0.985, 6.943, 17.079], [-0.152, 4.218, 17.092], [-2.513, 2.851, 17.092], [-6.445, 6.923, 17.055], [-4.078, 8.279, 17.08], [3.0, 2.822, 17.103], [0.652, 1.462, 17.108], [0.636, 6.285, 19.363], [-1.71, 4.89, 19.356], [-0.94, 2.136, 19.398], [1.426, 3.514, 19.387], [-2.525, 7.615, 19.396], [-4.896, 6.27, 19.405], [-5.675, 8.96, 19.435], [-3.323, 10.306, 19.429]]}, "structure_relaxed_in_r2scan": {"lattice_angstrom": [[4.718, 2.724, 0.0], [-7.864, 8.172, 0.0], [-0.19, 3.474, 34.875]], "species": ["Hf", "Os", "Os", "Os", "Hf", "Hf", "Hf", "Os", "Os", "Os", "Os", "Hf", "Hf", "Hf", "Hf", "N", "N", "N", "N", "N", "Hf", "Ga", "Ga", "Ga", "Ga", "N", "N", "N", "N", "N", "N", "N", "Ga", "Ga", "Ga", "Al", "Al", "Al", "Al", "Al", "Al", "Al", "N", "N", "N", "N", "N", "N", "N", "Ga", "Ga", "Ga", "Ga", "Ga", "Ga", "Ga", "N", "N", "N", "N", "N", "N", "N", "Al", "Al", "Al", "Al", "Al", "Al", "Al", "N", "N", "N", "N", "N", "N", "N", "Ga", "Ga", "Ga", "Ga", "Ga", "Ga", "Ga", "N", "N", "N", "N", "N", "N", "N", "Al", "Al", "Al", "Al", "Al", "Al", "Al", "N", "N", "N", "N", "N", "N", "N", "Ga", "Ga", "Ga", "Ga", "Ga", "Ga", "Ga", "N", "N", "N", "N", "N", "N", "N", "Al", "Al", "Al", "Al", "Al", "Al", "N", "N", "N", "N", "N", "N", "N", "Hf", "Hf", "Hf", "Hf", "Os", "Os", "Ga", "Os", "Os", "Os", "Hf", "Hf", "Os", "Hf", "Hf", "Hf", "Os", "Hf", "Os", "Hf", "Os", "Hf", "Os", "Hf", "Os", "Hf", "Os", "Hf", "Os", "Hf", "Os"], "cartesian_positions_angstrom": [[0.044, 0.749, -13.209], [2.38, 2.116, -13.3], [-2.354, 8.948, -13.244], [-0.726, 3.462, -13.295], [-1.563, 6.193, -13.155], [1.627, 4.847, -13.226], [-4.696, 7.521, -13.225], [-3.918, 4.815, -13.18], [-1.493, 1.504, -11.033], [-3.435, 7.121, -10.944], [0.145, 5.303, -11.058], [-4.21, 9.772, -10.917], [0.944, 2.702, -10.871], [-2.292, 4.21, -10.817], [-5.332, 5.054, -10.588], [-1.757, 6.093, -10.006], [1.966, 1.264, -9.717], [-0.528, 3.583, -9.777], [-7.339, 6.109, -9.871], [-3.882, 3.94, -9.597], [-6.187, 7.714, -10.647], [3.112, 3.665, -8.21], [-1.573, 6.3, -7.975], [-0.096, 3.617, -7.88], [-3.246, 3.636, -7.816], [-4.66, 8.188, -7.267], [-1.656, 2.681, -7.273], [1.561, 2.791, -7.288], [-0.07, 5.403, -7.2], [4.716, 2.74, -7.365], [-1.489, 8.138, -7.29], [-3.146, 5.482, -7.234], [-4.644, 6.398, -8.055], [-3.056, 9.049, -7.923], [1.623, 0.972, -7.837], [-4.698, 8.17, -5.38], [-3.147, 5.464, -5.366], [-1.542, 8.167, -5.394], [-1.594, 2.696, -5.389], [-0.028, 5.432, -5.341], [-0.009, 0.007, -5.43], [1.575, 2.748, -5.398], [-6.29, 9.086, -4.831], [-4.714, 6.364, -4.786], [-3.125, 9.087, -4.82], [-3.156, 3.629, -4.8], [-1.578, 6.364, -4.778], [3.149, 3.62, -4.797], [-0.016, 3.612, -4.792], [-6.291, 9.08, -2.846], [-4.718, 6.356, -2.846], [-3.145, 9.08, -2.846], [-3.145, 3.632, -2.846], [-1.573, 6.356, -2.846], [3.145, 3.632, -2.846], [0.0, 3.632, -2.846], [-4.718, 8.172, -2.178], [-3.145, 5.448, -2.178], [-1.573, 8.172, -2.178], [-1.573, 2.724, -2.178], [0.0, 5.448, -2.178], [0.0, 0.0, -2.178], [1.573, 2.724, -2.178], [-4.718, 8.172, -0.286], [-3.145, 5.448, -0.286], [-1.573, 8.172, -0.286], [-1.573, 2.724, -0.286], [0.0, 5.448, -0.286], [0.0, 0.0, -0.286], [1.573, 2.724, -0.286], [-6.291, 9.08, 0.286], [-4.718, 6.356, 0.286], [-3.145, 9.08, 0.286], [-3.145, 3.632, 0.286], [-1.573, 6.356, 0.286], [3.145, 3.632, 0.286], [0.0, 3.632, 0.286], [-6.291, 9.08, 2.252], [-4.718, 6.356, 2.252], [-3.145, 9.08, 2.252], [-3.145, 3.632, 2.252], [-1.573, 6.356, 2.252], [3.145, 3.632, 2.252], [0.0, 3.632, 2.252], [-4.718, 8.172, 2.919], [-3.145, 5.448, 2.919], [-1.573, 8.172, 2.919], [-1.573, 2.724, 2.919], [0.0, 5.448, 2.919], [0.0, 0.0, 2.919], [1.573, 2.724, 2.919], [-4.716, 8.17, 4.802], [-3.148, 5.453, 4.804], [-1.572, 8.173, 4.813], [-1.573, 2.724, 4.806], [-0.0, 5.448, 4.809], [0.001, -0.001, 4.806], [1.573, 2.722, 4.804], [-6.282, 9.073, 5.382], [-4.714, 6.357, 5.422], [-3.146, 9.073, 5.389], [-3.148, 3.647, 5.397], [-1.581, 6.354, 5.404], [3.145, 3.629, 5.377], [-0.002, 3.634, 5.38], [-6.277, 9.07, 7.334], [-3.152, 9.074, 7.34], [3.137, 3.614, 7.333], [-1.576, 6.359, 7.354], [-0.008, 3.622, 7.334], [-3.139, 3.642, 7.349], [-4.712, 6.385, 7.387], [-3.147, 5.458, 8.133], [-7.849, 8.16, 7.963], [1.555, 2.708, 7.973], [-1.585, 2.71, 7.975], [-0.001, 5.462, 7.98], [-1.567, 8.172, 8.009], [-4.707, 8.191, 8.084], [-7.851, 8.149, 9.842], [1.515, 2.693, 9.872], [0.038, 5.431, 9.848], [-1.582, 8.224, 9.874], [-1.555, 2.62, 9.869], [-4.704, 8.284, 10.021], [3.134, 3.518, 10.326], [-0.058, 3.648, 10.338], [1.512, 0.908, 10.51], [-3.08, 9.116, 10.562], [-3.098, 3.45, 10.536], [-1.384, 6.467, 10.574], [-4.906, 6.508, 10.659], [-3.175, 5.471, 10.26], [-6.443, 6.995, 12.328], [3.081, 3.222, 12.426], [-0.094, 3.857, 12.442], [0.918, 1.425, 12.604], [-2.749, 2.933, 12.576], [-1.116, 6.625, 12.603], [-5.017, 6.262, 14.731], [-1.739, 4.879, 14.733], [-3.26, 10.361, 14.748], [-5.57, 8.991, 14.703], [-2.677, 7.604, 14.675], [1.44, 3.537, 14.822], [0.611, 6.266, 14.739], [-0.926, 2.183, 14.85], [-3.335, 5.58, 17.024], [-0.988, 6.943, 17.023], [-0.166, 4.242, 17.061], [-2.527, 2.876, 17.044], [-6.458, 6.929, 17.009], [-4.091, 8.287, 17.039], [3.001, 2.84, 17.073], [0.645, 1.49, 17.072], [0.609, 6.278, 19.348], [-1.738, 4.896, 19.304], [-0.931, 2.173, 19.36], [1.411, 3.554, 19.316], [-2.528, 7.631, 19.364], [-4.898, 6.274, 19.331], [-5.684, 8.964, 19.383], [-3.315, 10.324, 19.346]]}}, {"contact_face": "(111)", "contact_strains_percent": [4.7, 4.7], "area_angstrom2": 60.0, "formula": "Al28Ga29Hf23N61Os19", "electron_barrier_eV": 1.94, "hole_barrier_eV": 2.24, "interface_energy_J_per_m2": 1.75, "rough_electron_barrier_at_the_opposite_face_eV": 0.96, "k_mesh": [4, 4, 1], "largest_force_eV_per_angstrom": 0.033, "relaxation_settled": true, "thickest_mixed_layer_angstrom": 1.6, "contact_atoms": 42, "contact_atoms_over_3.6_angstrom_from_the_semiconductors": 22, "structure_from_the_learned_potential": {"lattice_angstrom": [[6.291, 5.448, 0.0], [-7.864, 2.724, 0.0], [1.446, -0.338, 34.743]], "species": ["Os", "Os", "Os", "Hf", "Hf", "Hf", "N", "Os", "Os", "Ga", "N", "Hf", "N", "N", "Hf", "Ga", "Ga", "Ga", "N", "N", "N", "N", "Ga", "N", "N", "Ga", "N", "Ga", "Ga", "Al", "Al", "Al", "Al", "Al", "Al", "Al", "N", "N", "N", "N", "N", "N", "N", "Ga", "Ga", "Ga", "Ga", "Ga", "Ga", "Ga", "N", "N", "N", "N", "N", "N", "N", "Al", "Al", "Al", "Al", "Al", "Al", "Al", "N", "N", "N", "N", "N", "N", "N", "Ga", "Ga", "Ga", "Ga", "Ga", "Ga", "Ga", "N", "N", "N", "N", "N", "N", "N", "Al", "Al", "Al", "Al", "Al", "Al", "Al", "N", "N", "N", "N", "N", "N", "N", "Ga", "Ga", "Ga", "Ga", "Ga", "Ga", "Ga", "N", "N", "N", "N", "N", "N", "N", "Al", "Al", "Al", "Al", "Al", "Al", "Al", "N", "N", "N", "N", "N", "N", "N", "Hf", "Hf", "Hf", "Os", "Os", "N", "Hf", "Hf", "Hf", "Os", "Os", "Os", "Hf", "Hf", "Hf", "Os", "Os", "Os", "Hf", "Hf", "Hf", "Os", "Os", "Os", "Hf", "Hf", "Hf", "Os", "Os", "Os", "Hf", "Hf", "Hf"], "cartesian_positions_angstrom": [[2.848, 5.839, -12.69], [-1.817, 4.724, -12.545], [1.236, 1.052, -12.534], [-3.949, 2.843, -11.541], [5.48, 4.617, -11.567], [0.775, 3.861, -11.53], [3.133, 4.181, -11.527], [0.453, 6.443, -10.765], [-1.29, 1.888, -10.733], [-4.267, 5.33, -10.442], [-1.2, 7.062, -9.796], [2.971, 5.66, -9.945], [-2.962, 2.455, -9.715], [0.216, 2.897, -9.741], [1.11, 0.947, -9.958], [-1.606, 6.383, -8.03], [-3.092, 3.466, -8.035], [0.015, 3.618, -7.972], [3.121, 5.482, -7.57], [-3.105, 5.352, -7.362], [-0.059, -0.006, -7.204], [-0.081, 5.428, -7.294], [3.182, 3.495, -8.041], [1.604, 2.811, -7.177], [-4.703, 2.693, -7.238], [-1.463, 1.014, -8.056], [-1.518, 2.719, -7.223], [1.258, 6.468, -8.148], [-6.292, 3.666, -7.129], [-4.639, 2.665, -5.323], [-3.129, 5.418, -5.428], [-1.553, 2.726, -5.364], [-0.019, 5.448, -5.4], [-0.094, -0.04, -5.302], [1.59, 2.833, -5.287], [3.138, 5.46, -5.514], [-6.292, 3.634, -4.913], [3.194, 3.665, -4.85], [-3.132, 3.628, -4.808], [-1.585, 6.337, -4.814], [-1.619, 0.909, -4.822], [-0.004, 3.651, -4.788], [1.578, 6.317, -4.845], [-6.291, 3.632, -2.846], [3.145, 3.632, -2.846], [-3.145, 3.632, -2.846], [-1.573, 6.356, -2.846], [-1.573, 0.908, -2.846], [0.0, 3.632, -2.846], [1.573, 6.356, -2.846], [-4.718, 2.724, -2.178], [-3.145, 5.448, -2.178], [-1.573, 2.724, -2.178], [0.0, 5.448, -2.178], [0.0, 0.0, -2.178], [1.573, 2.724, -2.178], [3.145, 5.448, -2.178], [-4.718, 2.724, -0.286], [-3.145, 5.448, -0.286], [-1.573, 2.724, -0.286], [0.0, 5.448, -0.286], [0.0, 0.0, -0.286], [1.573, 2.724, -0.286], [3.145, 5.448, -0.286], [-6.291, 3.632, 0.286], [3.145, 3.632, 0.286], [-3.145, 3.632, 0.286], [-1.573, 6.356, 0.286], [-1.573, 0.908, 0.286], [0.0, 3.632, 0.286], [1.573, 6.356, 0.286], [-6.291, 3.632, 2.252], [3.145, 3.632, 2.252], [-3.145, 3.632, 2.252], [-1.573, 6.356, 2.252], [-1.573, 0.908, 2.252], [0.0, 3.632, 2.252], [1.573, 6.356, 2.252], [-4.718, 2.724, 2.919], [-3.145, 5.448, 2.919], [-1.573, 2.724, 2.919], [0.0, 5.448, 2.919], [0.0, 0.0, 2.919], [1.573, 2.724, 2.919], [3.145, 5.448, 2.919], [-4.712, 2.722, 4.804], [-3.145, 5.45, 4.806], [-1.576, 2.732, 4.809], [0.001, 5.456, 4.803], [-0.005, -0.006, 4.807], [1.584, 2.723, 4.809], [3.141, 5.445, 4.802], [-6.288, 3.619, 5.374], [3.156, 3.636, 5.411], [-3.153, 3.642, 5.405], [-1.576, 6.348, 5.407], [-1.585, 0.909, 5.376], [0.01, 3.641, 5.368], [1.574, 6.355, 5.409], [-6.283, 3.587, 7.309], [0.031, 3.66, 7.3], [-1.615, 0.917, 7.313], [-1.59, 6.338, 7.366], [1.577, 6.354, 7.365], [3.176, 3.641, 7.374], [-3.16, 3.664, 7.365], [6.254, 5.458, 7.96], [-1.548, 2.753, 7.928], [1.585, 2.689, 7.94], [-0.002, 5.459, 8.06], [-4.708, 2.715, 8.064], [3.133, 5.449, 8.094], [-3.145, 5.456, 8.129], [-0.138, 0.074, 9.794], [-1.464, 2.789, 9.755], [1.586, 2.574, 9.762], [-0.011, 5.451, 9.946], [-4.676, 2.711, 9.958], [3.136, 5.47, 10.01], [-3.141, 5.453, 10.08], [-1.626, 1.047, 10.484], [-6.338, 3.514, 10.466], [0.125, 3.624, 10.463], [-3.053, 3.594, 10.528], [-1.568, 6.453, 10.585], [3.062, 3.58, 10.576], [1.532, 6.349, 10.685], [1.634, 3.805, 12.17], [-0.524, 7.543, 12.148], [-2.462, 2.415, 12.271], [1.706, 6.362, 13.122], [0.119, 1.768, 13.39], [-2.791, 4.089, 13.798], [-4.978, 3.706, 14.064], [-0.644, 4.494, 14.096], [4.325, 5.336, 14.091], [2.186, 3.619, 14.916], [-0.892, 7.187, 14.921], [-2.522, 2.39, 15.039], [0.138, 1.726, 15.89], [-3.04, 5.364, 15.725], [1.644, 6.252, 15.875], [-5.103, 3.554, 16.723], [-0.455, 4.438, 16.73], [4.32, 5.296, 16.733], [-2.517, 2.625, 17.7], [2.233, 3.525, 17.662], [-0.96, 7.136, 17.663], [0.123, 1.71, 18.585], [-3.036, 5.336, 18.56], [1.668, 6.239, 18.562], [-5.115, 3.532, 19.481], [-0.444, 4.427, 19.519], [4.315, 5.325, 19.438], [-2.538, 2.636, 20.392], [2.235, 3.505, 20.39], [-0.943, 7.14, 20.395], [0.116, 1.717, 21.29], [-3.037, 5.325, 21.379], [1.677, 6.21, 21.272]]}, "structure_relaxed_in_r2scan": {"lattice_angstrom": [[6.291, 5.448, 0.0], [-7.864, 2.724, 0.0], [1.524, -0.315, 34.754]], "species": ["Os", "Os", "Os", "Hf", "Hf", "Hf", "N", "Os", "Os", "Ga", "N", "Hf", "N", "N", "Hf", "Ga", "Ga", "Ga", "N", "N", "N", "N", "Ga", "N", "N", "Ga", "N", "Ga", "Ga", "Al", "Al", "Al", "Al", "Al", "Al", "Al", "N", "N", "N", "N", "N", "N", "N", "Ga", "Ga", "Ga", "Ga", "Ga", "Ga", "Ga", "N", "N", "N", "N", "N", "N", "N", "Al", "Al", "Al", "Al", "Al", "Al", "Al", "N", "N", "N", "N", "N", "N", "N", "Ga", "Ga", "Ga", "Ga", "Ga", "Ga", "Ga", "N", "N", "N", "N", "N", "N", "N", "Al", "Al", "Al", "Al", "Al", "Al", "Al", "N", "N", "N", "N", "N", "N", "N", "Ga", "Ga", "Ga", "Ga", "Ga", "Ga", "Ga", "N", "N", "N", "N", "N", "N", "N", "Al", "Al", "Al", "Al", "Al", "Al", "Al", "N", "N", "N", "N", "N", "N", "N", "Hf", "Hf", "Hf", "Os", "Os", "N", "Hf", "Hf", "Hf", "Os", "Os", "Os", "Hf", "Hf", "Hf", "Os", "Os", "Os", "Hf", "Hf", "Hf", "Os", "Os", "Os", "Hf", "Hf", "Hf", "Os", "Os", "Os", "Hf", "Hf", "Hf"], "cartesian_positions_angstrom": [[2.763, 5.802, -12.716], [-1.915, 4.64, -12.592], [1.124, 1.04, -12.6], [-4.009, 2.797, -11.525], [5.359, 4.517, -11.61], [0.658, 3.829, -11.544], [3.059, 4.157, -11.511], [0.378, 6.399, -10.788], [-1.376, 1.795, -10.797], [-4.49, 5.27, -10.429], [-1.354, 6.957, -9.842], [2.88, 5.627, -9.97], [-3.041, 2.427, -9.707], [0.202, 2.858, -9.748], [0.92, 0.851, -10.05], [-1.62, 6.365, -8.041], [-3.107, 3.457, -8.047], [0.008, 3.597, -7.995], [3.112, 5.478, -7.522], [-3.123, 5.349, -7.354], [-0.022, 0.01, -7.235], [-0.1, 5.41, -7.288], [3.169, 3.52, -8.054], [1.602, 2.816, -7.157], [-4.694, 2.693, -7.191], [-1.495, 0.995, -8.083], [-1.527, 2.707, -7.226], [1.266, 6.465, -8.109], [-6.254, 3.689, -7.303], [-4.665, 2.68, -5.314], [-3.136, 5.419, -5.439], [-1.56, 2.72, -5.378], [-0.025, 5.442, -5.409], [-0.061, -0.019, -5.335], [1.587, 2.805, -5.293], [3.135, 5.455, -5.517], [-6.292, 3.636, -4.842], [3.186, 3.66, -4.827], [-3.132, 3.628, -4.79], [-1.587, 6.348, -4.809], [-1.609, 0.903, -4.814], [-0.008, 3.644, -4.776], [1.572, 6.318, -4.824], [-6.291, 3.632, -2.846], [3.145, 3.632, -2.846], [-3.145, 3.632, -2.846], [-1.573, 6.356, -2.846], [-1.573, 0.908, -2.846], [0.0, 3.632, -2.846], [1.573, 6.356, -2.846], [-4.718, 2.724, -2.178], [-3.145, 5.448, -2.178], [-1.573, 2.724, -2.178], [0.0, 5.448, -2.178], [0.0, 0.0, -2.178], [1.573, 2.724, -2.178], [3.145, 5.448, -2.178], [-4.718, 2.724, -0.286], [-3.145, 5.448, -0.286], [-1.573, 2.724, -0.286], [0.0, 5.448, -0.286], [0.0, 0.0, -0.286], [1.573, 2.724, -0.286], [3.145, 5.448, -0.286], [-6.291, 3.632, 0.286], [3.145, 3.632, 0.286], [-3.145, 3.632, 0.286], [-1.573, 6.356, 0.286], [-1.573, 0.908, 0.286], [0.0, 3.632, 0.286], [1.573, 6.356, 0.286], [-6.291, 3.632, 2.252], [3.145, 3.632, 2.252], [-3.145, 3.632, 2.252], [-1.573, 6.356, 2.252], [-1.573, 0.908, 2.252], [0.0, 3.632, 2.252], [1.573, 6.356, 2.252], [-4.718, 2.724, 2.919], [-3.145, 5.448, 2.919], [-1.573, 2.724, 2.919], [0.0, 5.448, 2.919], [0.0, 0.0, 2.919], [1.573, 2.724, 2.919], [3.145, 5.448, 2.919], [-4.712, 2.723, 4.815], [-3.144, 5.451, 4.815], [-1.575, 2.733, 4.82], [0.001, 5.456, 4.815], [-0.006, -0.004, 4.818], [1.583, 2.724, 4.82], [3.142, 5.447, 4.813], [-6.289, 3.622, 5.366], [3.158, 3.637, 5.398], [-3.15, 3.644, 5.394], [-1.576, 6.351, 5.396], [-1.583, 0.912, 5.369], [0.01, 3.642, 5.362], [1.576, 6.357, 5.396], [-6.283, 3.589, 7.321], [0.032, 3.661, 7.314], [-1.612, 0.92, 7.327], [-1.592, 6.343, 7.374], [1.58, 6.356, 7.37], [3.179, 3.638, 7.379], [-3.152, 3.666, 7.373], [6.255, 5.46, 7.95], [-1.546, 2.753, 7.922], [1.589, 2.691, 7.919], [-0.001, 5.465, 8.025], [-4.703, 2.72, 8.03], [3.136, 5.447, 8.063], [-3.143, 5.456, 8.112], [-0.131, 0.073, 9.813], [-1.461, 2.794, 9.775], [1.588, 2.583, 9.765], [-0.006, 5.453, 9.938], [-4.683, 2.721, 9.947], [3.132, 5.463, 10.005], [-3.141, 5.451, 10.102], [-1.632, 1.041, 10.465], [-6.338, 3.524, 10.433], [0.133, 3.63, 10.414], [-3.057, 3.588, 10.512], [-1.562, 6.449, 10.558], [3.063, 3.585, 10.553], [1.54, 6.361, 10.589], [1.614, 3.796, 12.17], [-0.507, 7.524, 12.156], [-2.515, 2.365, 12.266], [1.685, 6.307, 13.148], [0.107, 1.735, 13.364], [-2.81, 4.01, 13.805], [-4.977, 3.674, 14.052], [-0.693, 4.463, 14.061], [4.292, 5.227, 14.032], [2.184, 3.549, 14.901], [-0.933, 7.134, 14.897], [-2.514, 2.299, 15.025], [0.113, 1.66, 15.873], [-3.056, 5.321, 15.728], [1.63, 6.198, 15.853], [-5.114, 3.496, 16.728], [-0.476, 4.388, 16.733], [4.288, 5.24, 16.704], [-2.53, 2.594, 17.675], [2.195, 3.484, 17.645], [-0.983, 7.1, 17.645], [0.094, 1.669, 18.573], [-3.063, 5.307, 18.554], [1.648, 6.204, 18.557], [-5.148, 3.491, 19.457], [-0.463, 4.402, 19.512], [4.284, 5.296, 19.424], [-2.572, 2.612, 20.379], [2.22, 3.493, 20.367], [-0.985, 7.127, 20.362], [0.089, 1.682, 21.268], [-3.089, 5.285, 21.355], [1.668, 6.201, 21.28]]}}, {"contact_face": "(111)", "contact_strains_percent": [4.7, 4.7], "area_angstrom2": 60.0, "formula": "Al28Ga28Hf26N63Os20", "electron_barrier_eV": 1.85, "hole_barrier_eV": 2.33, "interface_energy_J_per_m2": 1.58, "rough_electron_barrier_at_the_opposite_face_eV": 0.98, "depth_of_the_deepest_atom_whose_bonding_differs_from_the_bulks_angstrom": 5.1, "k_mesh": [4, 4, 1], "largest_force_eV_per_angstrom": 0.249, "relaxation_settled": false, "thickest_mixed_layer_angstrom": 1.9, "contact_atoms": 46, "contact_atoms_over_3.6_angstrom_from_the_semiconductors": 26, "structure_from_the_learned_potential": {"lattice_angstrom": [[6.291, 5.448, 0.0], [-7.864, 2.724, 0.0], [0.391, -2.299, 35.811]], "species": ["Os", "Os", "Os", "Hf", "Hf", "Hf", "N", "N", "Os", "Os", "N", "Hf", "Hf", "N", "N", "Hf", "Hf", "N", "N", "Ga", "Ga", "N", "N", "N", "Ga", "Ga", "N", "N", "N", "N", "Ga", "Ga", "Ga", "Al", "Al", "Al", "Al", "Al", "Al", "Al", "N", "N", "N", "N", "N", "N", "N", "Ga", "Ga", "Ga", "Ga", "Ga", "Ga", "Ga", "N", "N", "N", "N", "N", "N", "N", "Al", "Al", "Al", "Al", "Al", "Al", "Al", "N", "N", "N", "N", "N", "N", "N", "Ga", "Ga", "Ga", "Ga", "Ga", "Ga", "Ga", "N", "N", "N", "N", "N", "N", "N", "Al", "Al", "Al", "Al", "Al", "Al", "Al", "N", "N", "N", "N", "N", "N", "N", "Ga", "Ga", "Ga", "Ga", "Ga", "Ga", "Ga", "N", "N", "N", "N", "N", "N", "N", "Al", "Al", "Al", "Al", "Al", "Al", "Al", "N", "N", "N", "N", "N", "N", "N", "Hf", "Hf", "Hf", "Hf", "Os", "Os", "Os", "Hf", "Hf", "Hf", "Os", "Os", "Os", "Hf", "Hf", "Hf", "Os", "Os", "Os", "Hf", "Hf", "Hf", "Os", "Os", "Os", "Hf", "Hf", "Hf", "Os", "Os", "Os", "Hf", "Hf", "Hf"], "cartesian_positions_angstrom": [[-2.192, 5.101, -13.1], [1.157, 1.055, -13.155], [2.961, 6.159, -13.177], [0.077, 6.649, -11.812], [3.086, 3.176, -12.208], [-1.39, 2.471, -12.008], [-0.948, 4.598, -11.467], [1.704, 5.048, -12.099], [5.254, 5.028, -11.448], [-4.341, 3.287, -11.494], [0.844, 2.546, -11.866], [0.797, 4.109, -10.451], [-2.563, 5.196, -10.266], [3.703, 4.066, -10.28], [-1.198, 7.066, -10.06], [3.005, 6.314, -10.427], [1.074, 1.014, -10.326], [-3.037, 3.112, -9.922], [-1.131, 1.222, -10.08], [3.253, 3.757, -8.381], [-1.283, 6.561, -8.052], [1.548, 2.682, -8.942], [1.178, 5.922, -9.611], [-3.081, 5.484, -7.598], [-3.104, 3.507, -7.992], [-1.45, 1.016, -8.064], [3.153, 5.49, -7.441], [-7.799, 2.866, -7.286], [-4.733, 2.79, -7.254], [-1.485, 2.762, -7.256], [0.317, 3.544, -7.437], [1.349, 6.328, -7.777], [-6.219, 4.058, -7.384], [-4.691, 2.734, -5.351], [-3.142, 5.457, -5.53], [-1.585, 2.716, -5.36], [0.009, 5.452, -5.331], [-0.015, 0.015, -5.382], [1.574, 2.734, -5.29], [3.174, 5.436, -5.479], [-6.288, 3.6, -4.781], [3.178, 3.638, -4.877], [-3.138, 3.666, -4.854], [-1.584, 6.352, -4.9], [-1.587, 0.902, -4.832], [-0.027, 3.644, -4.769], [1.599, 6.346, -4.871], [-6.291, 3.632, -2.846], [3.145, 3.632, -2.846], [-3.145, 3.632, -2.846], [-1.573, 6.356, -2.846], [-1.573, 0.908, -2.846], [0.0, 3.632, -2.846], [1.573, 6.356, -2.846], [-4.718, 2.724, -2.178], [-3.145, 5.448, -2.178], [-1.573, 2.724, -2.178], [0.0, 5.448, -2.178], [0.0, 0.0, -2.178], [1.573, 2.724, -2.178], [3.145, 5.448, -2.178], [-4.718, 2.724, -0.286], [-3.145, 5.448, -0.286], [-1.573, 2.724, -0.286], [0.0, 5.448, -0.286], [0.0, 0.0, -0.286], [1.573, 2.724, -0.286], [3.145, 5.448, -0.286], [-6.291, 3.632, 0.286], [3.145, 3.632, 0.286], [-3.145, 3.632, 0.286], [-1.573, 6.356, 0.286], [-1.573, 0.908, 0.286], [0.0, 3.632, 0.286], [1.573, 6.356, 0.286], [-6.291, 3.632, 2.252], [3.145, 3.632, 2.252], [-3.145, 3.632, 2.252], [-1.573, 6.356, 2.252], [-1.573, 0.908, 2.252], [0.0, 3.632, 2.252], [1.573, 6.356, 2.252], [-4.718, 2.724, 2.919], [-3.145, 5.448, 2.919], [-1.573, 2.724, 2.919], [0.0, 5.448, 2.919], [0.0, 0.0, 2.919], [1.573, 2.724, 2.919], [3.145, 5.448, 2.919], [-4.709, 2.726, 4.81], [-3.152, 5.453, 4.808], [-1.571, 2.724, 4.8], [-0.002, 5.441, 4.81], [-0.004, 0.007, 4.81], [1.582, 2.729, 4.808], [3.146, 5.44, 4.808], [-6.287, 3.637, 5.373], [3.146, 3.632, 5.43], [-3.131, 3.639, 5.397], [-1.578, 6.357, 5.373], [-1.586, 0.916, 5.396], [-0.0, 3.616, 5.396], [1.575, 6.351, 5.373], [-6.283, 3.654, 7.313], [1.587, 6.34, 7.312], [-1.594, 6.354, 7.312], [-1.621, 0.935, 7.349], [0.003, 3.578, 7.348], [-3.099, 3.664, 7.349], [3.145, 3.633, 7.422], [-4.694, 2.73, 7.93], [-0.016, 0.019, 7.93], [-0.008, 5.426, 7.929], [3.129, 5.465, 8.081], [1.566, 2.702, 8.082], [-3.123, 5.456, 8.082], [-1.573, 2.726, 8.118], [-4.626, 2.759, 9.751], [-0.074, 0.064, 9.752], [-0.017, 5.355, 9.75], [3.095, 5.426, 10.011], [1.62, 2.692, 10.011], [-3.14, 5.509, 10.012], [-1.572, 2.727, 10.054], [3.144, 3.633, 10.507], [1.451, 6.393, 10.459], [-6.26, 3.51, 10.463], [-1.481, 6.445, 10.464], [-3.176, 3.652, 10.58], [-1.571, 0.876, 10.58], [0.03, 3.652, 10.58], [0.003, 7.263, 11.721], [4.988, 5.741, 12.683], [-3.826, 3.727, 12.681], [0.415, 4.18, 12.682], [2.586, 6.489, 13.722], [0.958, 1.739, 13.73], [-1.974, 5.423, 13.721], [3.148, 3.643, 14.471], [-1.576, 2.734, 14.617], [-0.001, 7.276, 14.622], [-4.202, 3.68, 15.456], [5.21, 5.437, 15.46], [0.556, 4.529, 15.456], [1.055, 1.836, 16.339], [2.621, 6.349, 16.33], [-2.113, 5.463, 16.331], [-0.006, 7.268, 17.267], [3.142, 3.642, 17.222], [-1.576, 2.73, 17.277], [0.526, 4.538, 18.168], [-4.21, 3.647, 18.156], [5.243, 5.466, 18.171], [1.055, 1.818, 19.102], [2.609, 6.367, 19.042], [-2.109, 5.456, 19.044], [-0.03, 7.29, 20.002], [3.116, 3.641, 19.97], [-1.535, 2.723, 19.993], [0.532, 4.459, 20.91], [-4.265, 3.653, 20.873], [5.287, 5.52, 20.921], [1.036, 1.862, 21.927], [2.604, 6.354, 21.726], [-2.114, 5.441, 21.732]]}, "structure_relaxed_in_r2scan": {"lattice_angstrom": [[6.291, 5.448, 0.0], [-7.864, 2.724, 0.0], [0.147, -2.229, 35.876]], "species": ["Os", "Os", "Os", "Hf", "Hf", "Hf", "N", "N", "Os", "Os", "N", "Hf", "Hf", "N", "N", "Hf", "Hf", "N", "N", "Ga", "Ga", "N", "N", "N", "Ga", "Ga", "N", "N", "N", "N", "Ga", "Ga", "Ga", "Al", "Al", "Al", "Al", "Al", "Al", "Al", "N", "N", "N", "N", "N", "N", "N", "Ga", "Ga", "Ga", "Ga", "Ga", "Ga", "Ga", "N", "N", "N", "N", "N", "N", "N", "Al", "Al", "Al", "Al", "Al", "Al", "Al", "N", "N", "N", "N", "N", "N", "N", "Ga", "Ga", "Ga", "Ga", "Ga", "Ga", "Ga", "N", "N", "N", "N", "N", "N", "N", "Al", "Al", "Al", "Al", "Al", "Al", "Al", "N", "N", "N", "N", "N", "N", "N", "Ga", "Ga", "Ga", "Ga", "Ga", "Ga", "Ga", "N", "N", "N", "N", "N", "N", "N", "Al", "Al", "Al", "Al", "Al", "Al", "Al", "N", "N", "N", "N", "N", "N", "N", "Hf", "Hf", "Hf", "Hf", "Os", "Os", "Os", "Hf", "Hf", "Hf", "Os", "Os", "Os", "Hf", "Hf", "Hf", "Os", "Os", "Os", "Hf", "Hf", "Hf", "Os", "Os", "Os", "Hf", "Hf", "Hf", "Os", "Os", "Os", "Hf", "Hf", "Hf"], "cartesian_positions_angstrom": [[-1.989, 4.996, -13.168], [1.425, 0.958, -13.246], [3.146, 6.054, -13.285], [0.282, 6.478, -11.862], [3.316, 3.145, -12.229], [-1.059, 2.304, -12.185], [-0.791, 4.429, -11.514], [1.87, 4.934, -12.148], [5.456, 4.949, -11.452], [-4.027, 3.172, -11.531], [1.096, 2.448, -11.904], [0.948, 3.946, -10.406], [-2.29, 5.071, -10.255], [3.965, 3.982, -10.287], [-0.979, 6.986, -10.065], [3.185, 6.242, -10.506], [1.361, 0.904, -10.406], [-3.096, 3.039, -9.803], [-0.972, 1.196, -10.104], [3.343, 3.714, -8.426], [-1.25, 6.581, -8.045], [1.87, 2.485, -9.076], [1.402, 5.78, -9.637], [-3.04, 5.473, -7.509], [-3.224, 3.515, -7.935], [-1.436, 0.998, -8.091], [3.19, 5.438, -7.407], [-7.791, 2.878, -7.262], [-4.827, 2.778, -7.241], [-1.641, 2.7, -7.19], [-0.385, 3.913, -7.997], [1.459, 6.348, -7.856], [-6.286, 4.2, -7.446], [-4.723, 2.733, -5.361], [-3.139, 5.456, -5.518], [-1.588, 2.709, -5.347], [0.013, 5.456, -5.344], [-0.002, 0.022, -5.378], [1.573, 2.721, -5.338], [3.181, 5.428, -5.478], [-6.295, 3.608, -4.74], [3.167, 3.633, -4.848], [-3.15, 3.659, -4.823], [-1.573, 6.354, -4.858], [-1.578, 0.898, -4.798], [-0.006, 3.645, -4.801], [1.599, 6.343, -4.84], [-6.291, 3.632, -2.846], [3.145, 3.632, -2.846], [-3.145, 3.632, -2.846], [-1.573, 6.356, -2.846], [-1.573, 0.908, -2.846], [0.0, 3.632, -2.846], [1.573, 6.356, -2.846], [-4.718, 2.724, -2.178], [-3.145, 5.448, -2.178], [-1.573, 2.724, -2.178], [0.0, 5.448, -2.178], [0.0, 0.0, -2.178], [1.573, 2.724, -2.178], [3.145, 5.448, -2.178], [-4.718, 2.724, -0.286], [-3.145, 5.448, -0.286], [-1.573, 2.724, -0.286], [0.0, 5.448, -0.286], [0.0, 0.0, -0.286], [1.573, 2.724, -0.286], [3.145, 5.448, -0.286], [-6.291, 3.632, 0.286], [3.145, 3.632, 0.286], [-3.145, 3.632, 0.286], [-1.573, 6.356, 0.286], [-1.573, 0.908, 0.286], [0.0, 3.632, 0.286], [1.573, 6.356, 0.286], [-6.291, 3.632, 2.252], [3.145, 3.632, 2.252], [-3.145, 3.632, 2.252], [-1.573, 6.356, 2.252], [-1.573, 0.908, 2.252], [0.0, 3.632, 2.252], [1.573, 6.356, 2.252], [-4.718, 2.724, 2.919], [-3.145, 5.448, 2.919], [-1.573, 2.724, 2.919], [0.0, 5.448, 2.919], [0.0, 0.0, 2.919], [1.573, 2.724, 2.919], [3.145, 5.448, 2.919], [-4.711, 2.725, 4.818], [-3.153, 5.453, 4.818], [-1.573, 2.724, 4.807], [-0.004, 5.442, 4.817], [-0.004, 0.007, 4.818], [1.581, 2.729, 4.818], [3.145, 5.439, 4.818], [-6.287, 3.637, 5.367], [3.146, 3.632, 5.423], [-3.132, 3.639, 5.388], [-1.578, 6.358, 5.368], [-1.585, 0.917, 5.388], [-0.002, 3.618, 5.388], [1.574, 6.351, 5.367], [-6.284, 3.655, 7.32], [1.586, 6.34, 7.321], [-1.594, 6.353, 7.322], [-1.619, 0.937, 7.355], [-0.001, 3.579, 7.356], [-3.098, 3.659, 7.356], [3.145, 3.633, 7.435], [-4.696, 2.73, 7.914], [-0.015, 0.018, 7.915], [-0.007, 5.426, 7.918], [3.131, 5.468, 8.06], [1.563, 2.704, 8.062], [-3.122, 5.452, 8.062], [-1.573, 2.724, 8.107], [-4.633, 2.76, 9.752], [-0.071, 0.061, 9.753], [-0.014, 5.356, 9.757], [3.095, 5.426, 10.013], [1.617, 2.696, 10.017], [-3.14, 5.504, 10.017], [-1.574, 2.724, 10.083], [3.145, 3.634, 10.465], [1.46, 6.396, 10.433], [-6.265, 3.52, 10.434], [-1.484, 6.44, 10.433], [-3.181, 3.649, 10.569], [-1.57, 0.868, 10.571], [0.03, 3.654, 10.577], [-0.0, 7.265, 11.726], [4.987, 5.71, 12.681], [-3.823, 3.702, 12.685], [0.38, 4.165, 12.706], [2.581, 6.47, 13.724], [0.934, 1.707, 13.737], [-1.989, 5.394, 13.733], [3.145, 3.621, 14.483], [-1.593, 2.705, 14.627], [-0.014, 7.254, 14.593], [-4.191, 3.673, 15.428], [5.182, 5.433, 15.442], [0.547, 4.499, 15.439], [1.044, 1.808, 16.366], [2.602, 6.326, 16.343], [-2.11, 5.445, 16.353], [-0.013, 7.25, 17.25], [3.135, 3.621, 17.198], [-1.584, 2.711, 17.279], [0.505, 4.514, 18.188], [-4.208, 3.616, 18.162], [5.24, 5.442, 18.181], [1.042, 1.788, 19.097], [2.616, 6.345, 19.033], [-2.113, 5.429, 19.048], [-0.035, 7.25, 20.001], [3.122, 3.606, 19.959], [-1.556, 2.701, 20.021], [0.539, 4.433, 20.9], [-4.259, 3.636, 20.87], [5.289, 5.473, 20.91], [1.068, 1.845, 21.901], [2.592, 6.33, 21.713], [-2.121, 5.398, 21.782]]}}], "notes_on_the_results": {"notes": ["in cell 1 one or more of the contact's atoms have at least four N neighbours, as in their nitride, which the mixed layer's thickness can miss; the barrier is that of this reacted interface", "in cells 1 and 3 the two interfaces together hold much more N than the semiconductor's formula gives, as the search could add and remove atoms; a real contact with less N to draw on could have another barrier", "the relaxation of cell 3 stopped before it had settled, so those values aren't a fully relaxed interface's", "in all of its cells the two crystals have mixed, so the interface isn't abrupt: the barrier there is that of the mixed layer found, and not of the contact's own crystal and face, and the interface energy includes the heat of that reaction, as far as this thin cell and short search let it go", "the search could add or remove atoms at the chemical potentials given, as if from a reservoir, and the interface energy includes what that gained; had the two crystals been their only source, with pure elements left over or the alloy's proportions shifted, the same cells would give 2.46 J/m², or less if those elements reacted in turn"]}, "run_times": ["structure search with the learned potential PET-MAD, 3 runs (160 to 165 atoms): 650 to 950 s each on 16 vCPUs (AMD EPYC).", "r²SCAN relaxation in our DFT code, 3 runs (160 to 165 atoms): 429 to 1,561 s each on 16 vCPUs (Intel Xeon).", "r²SCAN single point in our DFT code (163 atoms): 1,023 s on 16 vCPUs (Intel Xeon).", "r²SCAN single point in our DFT code, 2 runs (160 to 165 atoms): 287 to 356 s each on 16 vCPUs (Intel Xeon)."]}